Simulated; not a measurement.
{"material": "amorphous Hf₅₄Sr₂₅Nb₂₁ oxide", "family": "amorphous high-κ oxides", "design": {"base": "Hf", "second": "Sr", "second_percent": 25, "third": "Nb", "third_percent": 21, "fourth": null, "fourth_percent": 0, "nitrogen": 0}, "nominal_atomic_percent": {"Hf": 18.91, "Nb": 7.36, "O": 64.97, "Sr": 8.76}, "method": "One cell of this glass, which learned potentials quenched from the melt and DFT then relaxed. One cell's values scatter about the glass's. Springs kept the hot anions from pairing. So fast a quench leaves more disorder than a real glass has, and the composition may really crystallise or unmix. VASP then calculated the cells in r²SCAN+rVV10 at one k-point, without spin. A cell counts as relaxed if no force is over 0.15 eV/Å. A learned potential proposes how the ions follow a strain or a field, and directions in which it slides are pinned. That can leave one cell's modulus a fifth too high. The moduli are Voigt's averages, an upper bound. Neighbours are counted within 1.32 times the cation's usual distance to its three nearest anions, and their means are over the cations. The mean bond length averages each kind of bond's median. The formation energy is from the elements' crystals and molecules, whose runs had their own cutoff and k-meshes, with no correction. The electrons' responses are plain r²SCAN's. The spectrum is of independent electrons on a finer mesh, with the empty bands raised by HSE06's shift. Tauc's line is fitted where α is 30,000 to 200,000 per cm, and no gap is given where it ends well below the cells' lowest transitions. The index is at 633 nm, from ε∞ in a finite field, with that spectrum's dispersion.", "check_against_measurements": {"summary": "Against measurements on dense films and bulk glasses of oxides and oxynitrides, this method's mean error, and its root-mean-square error in a change, were: density 1% low and 5% (45 cases); Young's modulus 18% low and 21% (29 cases); index 1% high and 3% (34 cases); dielectric constant κ 3% low and 37% (76 cases); Tauc gap 13% low and 23% (31 cases, and 1 with no value). Over amorphous materials of all sorts, they were 1% high and 2% for 50 bond lengths, and 1% high and 13% for 53 coordination numbers. No formation energy or thermal conductivity was compared.", "properties": {"density": {"bar": "met", "least_change_taken_as_resolved": "12%"}, "Young's modulus": {"bar": "missed, with an error in a change of 21% (23% among films), against a bar of 11% and 64% for predicting no change", "least_change_taken_as_resolved": "26%"}, "refractive index": {"bar": "missed, with an error in a change of 4.1% among films, against a bar of 3.5% and 19% for predicting no change", "least_change_taken_as_resolved": "7%"}, "dielectric constant κ": {"bar": "missed, with an error in a change of 37% (45% among films), against a bar of 15% and 90% for predicting no change", "least_change_taken_as_resolved": "57%"}, "Tauc gap": {"bar": "missed, with an error in a change of 23%, against a bar of 9% and 39% for predicting no change", "least_change_taken_as_resolved": "26%"}, "mean bond length": {"bar": "missed, with an error in a change of 2.7% among films, against a bar of 2% and 22% for predicting no change", "least_change_taken_as_resolved": "4%"}, "mean coordination number": {"bar": "missed, with an error in a change of 13% (15% among films), against a bar of 10% and 69% for predicting no change", "least_change_taken_as_resolved": "17%"}}}, "atoms_in_the_cell": {"Hf": 19, "Nb": 8, "O": 67, "Sr": 9}, "density_g_per_cm3": 7.062, "youngs_modulus_gpa": 80.81, "mean_coordination": 6.333, "mean_bond_length_angstrom": 2.225, "formation_energy_ev_per_atom": -3.45, "static_dielectric_constant": 17.223, "refractive_index": 2.031, "tauc_gap_ev": 4.557, "bulk_modulus_gpa": 85.039, "shear_modulus_gpa": 30.117, "electronic_dielectric_constant": 3.984, "hse06_gap_between_levels_at_gamma_ev": 4.376, "failures": [], "structure_from_the_learned_potential": {"cubic_cell_side_angstrom": 11.237, "positions_angstrom": {"Hf": [[6.345, 4.52, 3.332], [9.515, 8.989, 5.63], [2.757, 10.949, 9.277], [9.514, 2.689, 7.282], [1.405, 10.139, 4.037], [6.509, 3.971, 6.644], [3.745, 10.247, 6.362], [9.875, 1.031, 4.444], [8.929, 10.036, 2.079], [7.336, 1.701, 2.032], [8.511, 6.003, 5.052], [4.92, 8.152, 10.878], [1.835, 4.813, 0.016], [0.309, 9.398, 0.411], [2.842, 11.212, 1.349], [4.433, 2.901, 0.381], [0.567, 0.341, 7.117], [2.489, 7.337, 8.713], [2.287, 7.441, 5.5]], "Nb": [[7.598, 6.669, 1.192], [1.574, 2.598, 2.942], [4.521, 4.778, 8.806], [7.48, 2.542, 9.932], [5.863, 11.089, 10.962], [0.013, 5.686, 6.314], [3.591, 6.245, 2.208], [4.824, 1.608, 4.116]], "O": [[1.24, 4.285, 2.207], [8.093, 5.808, 3.116], [2.916, 2.679, 4.215], [10.166, 0.789, 8.272], [8.883, 10.23, 4.101], [9.767, 6.983, 6.533], [9.269, 6.109, 0.67], [2.088, 0.094, 5.575], [7.332, 2.522, 7.854], [3.702, 4.654, 1.085], [4.698, 3.393, 7.529], [6.435, 5.187, 1.385], [9.968, 10.632, 0.308], [1.23, 0.579, 2.759], [1.039, 7.163, 7.199], [4.607, 9.977, 0.776], [10.902, 10.708, 5.36], [1.912, 9.532, 1.989], [11.068, 4.311, 7.525], [3.595, 8.078, 6.969], [0.099, 3.945, 11.074], [4.528, 5.366, 3.539], [0.524, 8.349, 4.81], [1.465, 11.011, 10.973], [9.162, 3.293, 9.277], [8.599, 1.569, 5.776], [3.162, 5.508, 7.772], [8.572, 4.359, 6.411], [2.638, 2.127, 1.263], [8.54, 9.622, 7.151], [1.802, 1.312, 8.404], [4.573, 0.916, 5.788], [3.122, 8.893, 9.955], [6.55, 5.543, 5.267], [1.672, 5.419, 5.474], [7.256, 0.633, 9.609], [3.927, 0.25, 3.026], [4.239, 6.598, 9.783], [5.78, 3.141, 4.927], [5.537, 9.693, 5.745], [4.81, 7.544, 1.6], [10.564, 8.885, 2.127], [7.149, 10.87, 1.128], [11.026, 2.533, 3.574], [6.807, 7.277, 10.833], [1.707, 9.963, 7.856], [1.391, 6.053, 9.755], [10.43, 5.416, 4.564], [7.912, 3.184, 3.158], [3.067, 9.181, 4.639], [2.508, 6.952, 3.554], [10.838, 8.334, 10.216], [4.386, 10.875, 8.178], [9.143, 0.862, 2.513], [6.134, 9.553, 9.903], [7.958, 7.91, 5.0], [1.984, 6.57, 1.047], [7.668, 8.414, 2.035], [11.162, 2.032, 6.145], [6.168, 1.763, 0.286], [6.141, 5.487, 7.986], [5.92, 3.683, 10.098], [5.342, 2.811, 2.352], [4.034, 0.814, 10.793], [6.427, 0.703, 3.633], [3.275, 3.761, 10.059], [8.515, 2.484, 0.348]], "Sr": [[5.634, 9.495, 3.283], [9.82, 4.012, 1.942], [10.887, 1.656, 10.489], [2.406, 3.192, 6.651], [10.244, 5.754, 9.682], [8.903, 9.797, 9.489], [0.264, 6.761, 2.765], [6.202, 7.726, 6.844], [6.814, 0.251, 6.923]]}}, "structure_relaxed_by_dft": {"cubic_cell_side_angstrom": 11.213, "positions_angstrom": {"Hf": [[6.322, 4.507, 3.322], [9.499, 8.964, 5.615], [2.759, 10.939, 9.253], [9.491, 2.681, 7.275], [1.375, 10.097, 4.004], [6.495, 3.964, 6.632], [3.709, 10.239, 6.336], [9.833, 1.03, 4.446], [8.932, 10.027, 2.075], [7.326, 1.696, 2.026], [8.47, 6.001, 5.037], [4.917, 8.141, 10.85], [1.833, 4.794, 0.026], [0.35, 9.383, 0.422], [2.859, 11.19, 1.345], [4.43, 2.91, 0.376], [0.559, 0.334, 7.094], [2.465, 7.333, 8.697], [2.271, 7.411, 5.505]], "Nb": [[7.584, 6.638, 1.175], [1.569, 2.592, 2.925], [4.508, 4.786, 8.783], [7.464, 2.55, 9.913], [5.862, 11.068, 10.929], [11.2, 5.646, 6.282], [3.577, 6.247, 2.209], [4.809, 1.609, 4.102]], "O": [[1.234, 4.291, 2.208], [8.04, 5.821, 3.097], [2.919, 2.668, 4.194], [10.136, 0.794, 8.261], [8.841, 10.226, 4.097], [9.729, 6.968, 6.511], [9.273, 6.107, 0.674], [2.056, 0.103, 5.542], [7.314, 2.518, 7.856], [3.687, 4.646, 1.104], [4.692, 3.39, 7.507], [6.433, 5.134, 1.354], [9.961, 10.593, 0.304], [1.235, 0.572, 2.726], [1.021, 7.127, 7.182], [4.629, 9.959, 0.784], [10.863, 10.668, 5.353], [1.948, 9.5, 1.976], [11.049, 4.272, 7.51], [3.582, 8.058, 6.968], [0.091, 3.928, 11.072], [4.513, 5.368, 3.544], [0.494, 8.312, 4.81], [1.472, 10.994, 10.95], [9.14, 3.311, 9.266], [8.551, 1.578, 5.771], [3.147, 5.505, 7.741], [8.559, 4.352, 6.396], [2.633, 2.131, 1.25], [8.506, 9.58, 7.143], [1.793, 1.312, 8.378], [4.541, 0.918, 5.777], [3.118, 8.892, 9.94], [6.522, 5.533, 5.265], [1.652, 5.38, 5.464], [7.267, 0.63, 9.599], [3.918, 0.23, 3.031], [4.225, 6.597, 9.751], [5.77, 3.131, 4.914], [5.51, 9.672, 5.728], [4.835, 7.519, 1.591], [10.606, 8.928, 2.184], [7.158, 10.852, 1.115], [11.002, 2.517, 3.559], [6.801, 7.255, 10.784], [1.717, 9.941, 7.815], [1.398, 6.019, 9.732], [10.38, 5.398, 4.531], [7.898, 3.178, 3.169], [3.026, 9.151, 4.641], [2.48, 6.929, 3.555], [10.873, 8.312, 10.19], [4.386, 10.864, 8.152], [9.136, 0.869, 2.5], [6.12, 9.53, 9.854], [7.923, 7.912, 4.972], [1.978, 6.571, 1.039], [7.693, 8.395, 2.001], [11.114, 2.012, 6.113], [6.15, 1.76, 0.285], [6.135, 5.483, 7.971], [5.894, 3.683, 10.077], [5.332, 2.801, 2.351], [4.027, 0.806, 10.759], [6.415, 0.696, 3.624], [3.266, 3.761, 10.041], [8.502, 2.484, 0.356]], "Sr": [[5.671, 9.461, 3.299], [9.794, 4.004, 1.954], [10.853, 1.64, 10.503], [2.403, 3.171, 6.629], [10.228, 5.717, 9.659], [8.893, 9.749, 9.478], [0.247, 6.745, 2.751], [6.203, 7.744, 6.874], [6.782, 0.244, 6.916]]}}, "run_times": ["melt and quench on the learned potential PET-MAD-S 1.6 (with VASP's single points, to correct its pressure), 6 runs (99 to 103 atoms): 7,680 to 11,739 s each on 4 vCPUs (AMD EPYC).", "r²SCAN+rVV10 relaxation in VASP, 6 runs (99 to 103 atoms): 379 to 6,124 s each on 16 vCPUs (AMD EPYC, Intel Xeon).", "r²SCAN response to a field in VASP, 4 runs (99 to 103 atoms): 1,196 to 3,044 s each on 16 vCPUs (AMD EPYC, Intel Xeon).", "r²SCAN+rVV10 force constants in VASP, 4 runs (99 to 103 atoms): 900 to 1,070 s each on 16 vCPUs (AMD EPYC, Intel Xeon).", "r²SCAN+rVV10 elastic constants in VASP, 6 runs (99 to 103 atoms): 1,182 to 3,191 s each on 16 vCPUs (AMD EPYC, Intel Xeon).", "HSE06 levels in VASP, 4 runs (99 to 103 atoms): 307 to 427 s each on 16 vCPUs (AMD EPYC, Intel Xeon).", "r²SCAN optical spectrum in VASP, 4 runs (99 to 103 atoms): 639 to 1,427 s each on 16 vCPUs (AMD EPYC, Intel Xeon)."]}